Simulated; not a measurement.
{"formula": "CaCu3Ge4O12", "space_group": "Im-3", "property": "magnetocrystalline anisotropy and orbital moments", "method": {"name": "r²SCAN with spin–orbit coupling, by second variation with a local stand-in for r²SCAN's exchange–correlation kernel in the spins' response", "program": "dft", "known_error": "Our tests hardly cover such a crystal, and so don't give its error."}, "notes": ["The crystal and its order are cubic, so to second order in the coupling no direction is favoured. The fourth-order constant that is left isn't calculated.", "Orbital moments are means over a site's atoms, within atomic spheres, in second variation, and positive where parallel to the atom's spin.", "The finest k-mesh has 64 points, with 110 empty bands and a smearing of 0.05 eV.", "The remaining notes are on the crystal's structure and ground state.", "The measured crystal that matches it was made under high pressure, and may be only metastable at normal pressure.", "r²SCAN can choose the wrong magnetic order, or give one to a crystal that really has none."], "caution": "Some of these results are doubtful; see the notes after them.", "values": {"anisotropy_constant_MJ_per_m3": null, "spin_magnetisation_T": 0.19, "orbital_moments_μB": {"spins along a": {"Cu": 0.043}}}, "structure": {"cell": {"a": 7.218}, "sites": [["Ca", "2a", 0, 0, 0], ["Cu", "6b", 0, 0.5, 0.5], ["Ge", "8c", 0.25, 0.25, 0.25], ["O", "24g", 0, 0.1844, 0.3007]], "relaxed_in": "r²SCAN", "starting_structure": "a measured one from the Crystallography Open Database"}, "ground_state": {"method": "r²SCAN", "program": "dft", "energy_above_hull_meV_per_atom": 45, "magnetic_order": "ferromagnetic"}, "notes_on_the_results": {"notes": ["These values may be far off, even in sign, since it is an insulator whose Cu has 5 of one spin's d orbitals, and 4 of the other's, over 80% full.", "Spin–orbit coupling is added to the collinear state by second variation. In r²SCAN the spin moments within atomic spheres are Cu 0.68, O 0.08 μB. Without spin–orbit coupling, and on a rough k-mesh, the gap is about 1.9 eV.", "The remaining notes are on the crystal's structure and ground state.", "Without a U, the gap in r²SCAN of a compound with moments on an open d shell can be several times too narrow."]}, "run_times": {"this_property": ["r²SCAN single point with force-theorem magnetic anisotropy (20 atoms, 4×4×4 k-mesh, spin-polarised): 29 s on 4 vCPUs (AMD EPYC)."]}}